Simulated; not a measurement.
{"formula": "Li3PS4", "space_group": "Pmn2_1", "property": "orbital make-up of the electronic states", "method": {"name": "r²SCAN, with Löwdin's projections of the states", "program": "our DFT code", "known_error": "In our tests on 61 crystals, our DFT code and VASP agreed within 0.05 eV on a centre and 1 point on a share nine times in ten, but another choice of orbitals often changes a share by 10 to 60% of itself, and typically moves a centre by 0.1 eV, or by 0.3 for an early metal's d and 0.7 for a metal's p."}, "notes": ["Our DFT code projects the states on free atoms' orbitals, made orthogonal by Löwdin's method, and our own script averages over energy, so counts and shares are approximate.", "A shell's centre is the mean energy of the middle 80% of its filled states, over all its element's atoms, and its marks are the means around their 10% and 90% points. Its count includes its share of the bonds, so a formally empty shell has one too.", "Energies are from the valence-band top, and states are counted down to −17 eV. A shell may have gaps between its marks, so its centre is a mean and needn't be a level. Weight in a distant band can pull a mark far out, and the centre too.", "The shares of the highest filled and the lowest empty state are means over any states that are degenerate with them. Those within 0.3 eV can differ, since a flatter band nearby can outweigh that state.", "The remaining notes are on the crystal's structure and ground state.", "The gap in r²SCAN is typically 20 to 30% too narrow, by our tests."], "caution": "Some of these results are doubtful; see the notes after them.", "values": {"filled_shells": {"P 3p": {"electrons_per_atom": 2.8, "centre_eV": null, "lower_mark_eV": null, "upper_mark_eV": -4.4}, "S 3p": {"electrons_per_atom": 4.9, "centre_eV": -1.81, "lower_mark_eV": -5.0, "upper_mark_eV": -0.3}}, "shares_within_0.3_eV_of_the_valence_band_top_percent": {"S 3p": 98, "the rest": 2}, "shares_within_0.3_eV_of_the_conduction_band_bottom_percent": {"S 3p": 47, "P 3p": 4, "the rest": 49}, "shares_of_the_highest_filled_state_percent": {"S 3p": 99, "the rest": 1}, "shares_of_the_lowest_empty_state_percent": {"S 3p": 45, "P 3p": 8, "the rest": 47}}, "structure": {"cell": {"a": 7.732, "b": 6.578, "c": 6.188}, "sites": [["Li", "2a", 0, 0.1467, 0], ["Li", "4b", 0.2435, 0.3162, 0.4904], ["P", "2a", 0, 0.8181, 0.4898], ["S", "2a", 0, 0.1117, 0.6001], ["S", "2a", 0, 0.8096, 0.1583], ["S", "4b", 0.2177, 0.6727, 0.5993]], "relaxed_in": "r²SCAN", "starting_structure": "a calculated one from the Materials Cloud three-dimensional crystals database, as copied in the data set Massive Atomic Diversity"}, "ground_state": {"method": "r²SCAN", "program": "our DFT code", "energy_above_hull_meV_per_atom": 0, "magnetic_order": "none"}, "notes_on_the_results": {"notes": ["Part of P 3p lies far down, among the s bands, which pull its lower mark down to −12.3 eV, and can pull its centre too, which comes out at −7.19 eV, so neither is given as a value.", "The rest of the states lies in shells that aren't named, such as most elements' outer s, or in no orbital, as between the atoms. At the conduction-band bottom it is so large that the named shells are a poor description. Most metals' empty p shells aren't projected on, so their neighbours' counts and shares take in part of that weight."]}, "run_times": {"this_property": ["Our DFT code, r²SCAN single point with density of states (16 atoms, 4×4×4 k-mesh, 567-point k-mesh for the density of states): 26 s on 16 vCPUs (AMD EPYC)."]}}